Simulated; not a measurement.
{"formula": "La4NiFe3O12", "space_group": "P-1", "property": "electric field gradients and quadrupole couplings", "method": {"name": "r²SCAN+U (U = 2.4 eV on Ni and 2.5 eV on Fe)", "program": "our DFT code", "known_error": "In our tests on 74 crystals, none a known magnet or with a U, 83 quadrupole couplings lay typically 10% from the measured ones, but small ones can be far off, and in four salts with nearly degenerate d orbitals Fe's Mössbauer splittings were mostly 1.6 to 3 times too large."}, "notes": ["The gradients are for atoms at rest. Vzz is the tensor's principal value of largest size. A coupling is the size of eQVzz/h, for the isotope's tabulated quadrupole moment Q (Stone, IAEA, INDC(NDS)-0833, 2021). A site's number counts its element's sites in the structure's order.", "The gradient at Ni is less sure than the known error says. In our repeats of gradients over 0.3 × 10²¹ V/m² that passed our other checks, our DFT code's and VASP's sizes differed by over a quarter at 17 of 48 sites of Ni and 12 of 44 of Ir, against 4% of all others.", "The gradients are those of the magnetic state, whose order, uneven filling of the orbitals or slight distortion can give a site a gradient or an asymmetry that the structure's symmetry forbids. Where it makes a site's atoms differ, the largest is given. An NQR line leaves out the hyperfine field of that order, which would split it.", "The remaining notes are on the crystal's structure and ground state.", "r²SCAN+U can choose the wrong magnetic order, or give one to a crystal that really has none."], "caution": "The crystal's structure or ground state is in some doubt; see the notes after the results.", "structure": {"cell": {"a": 5.538, "b": 5.537, "c": 7.856, "alpha": 89.98, "beta": 89.73, "gamma": 90.06}, "sites": [["La", "2i", 0.0065, 0.4695, 0.248], ["La", "2i", 0.4951, 0.9717, 0.2476], ["Ni", "1a", 0, 0, 0], ["Fe", "1b", 0, 0, 0.5], ["Fe", "1e", 0.5, 0.5, 0], ["Fe", "1h", 0.5, 0.5, 0.5], ["O", "2i", 0.0723, 0.9872, 0.75], ["O", "2i", 0.2139, 0.7141, 0.4608], ["O", "2i", 0.2295, 0.7186, 0.0383], ["O", "2i", 0.2852, 0.2131, 0.4601], ["O", "2i", 0.2821, 0.2274, 0.0392], ["O", "2i", 0.4249, 0.4861, 0.7487]], "relaxed_in": "r²SCAN+U (U = 2.4 eV on Ni and 2.5 eV on Fe)", "starting_structure": "a calculated one from the Materials Project"}, "values": {"sites": {"La1": {"Vzz_1e21_V_per_m2": -10.6, "asymmetry": 0.44, "Vzz_axis": "at 40° to its shortest bond (to O)", "isotope": "139La", "quadrupole_coupling_size_MHz": 52.8, "highest_NQR_line_MHz": 11.1}, "La2": {"Vzz_1e21_V_per_m2": -11.0, "asymmetry": 0.41, "Vzz_axis": "at 40° to its shortest bond (to O)", "isotope": "139La", "quadrupole_coupling_size_MHz": 54.7, "highest_NQR_line_MHz": 11.5}, "Ni": {"Vzz_1e21_V_per_m2": -0.76, "asymmetry": 0.47, "isotope": "61Ni", "quadrupole_coupling_size_MHz": 2.98, "highest_NQR_line_MHz": 1.54}, "Fe1": {"Vzz_1e21_V_per_m2": 2.37, "asymmetry": 0.36}, "Fe2": {"Vzz_1e21_V_per_m2": -1.25, "asymmetry": 0.48}, "Fe3": {"Vzz_1e21_V_per_m2": 0.7, "asymmetry": 0.5}, "O1": {"Vzz_1e21_V_per_m2": 6.86, "asymmetry": 0.13, "isotope": "17O", "quadrupole_coupling_size_MHz": 4.24, "highest_NQR_line_MHz": 1.27}, "O2": {"Vzz_1e21_V_per_m2": 3.9, "asymmetry": 0.4, "isotope": "17O", "quadrupole_coupling_size_MHz": 2.41, "highest_NQR_line_MHz": 0.703}, "O3": {"Vzz_1e21_V_per_m2": 7.49, "asymmetry": 0.16, "isotope": "17O", "quadrupole_coupling_size_MHz": 4.64, "highest_NQR_line_MHz": 1.38}, "O4": {"Vzz_1e21_V_per_m2": 3.94, "asymmetry": 0.46, "isotope": "17O", "quadrupole_coupling_size_MHz": 2.44, "highest_NQR_line_MHz": 0.705}, "O5": {"Vzz_1e21_V_per_m2": 7.53, "asymmetry": 0.13, "isotope": "17O", "quadrupole_coupling_size_MHz": 4.66, "highest_NQR_line_MHz": 1.39}, "O6": {"Vzz_1e21_V_per_m2": 3.99, "asymmetry": 0.31, "isotope": "17O", "quadrupole_coupling_size_MHz": 2.47, "highest_NQR_line_MHz": 0.728}}}, "ground_state": {"method": "r²SCAN+U", "program": "our DFT code", "energy_above_hull_meV_per_atom": 9, "magnetic_order": "ferrimagnetic"}, "notes_on_the_results": {"notes": ["At Ni, Fe1, Fe2, Fe3, O1, O2, O3, O4, O5 and O6, a coarser mesh of k-points may change the gradient by up to a quarter, or by 0.04 × 10²¹ V/m² where it is small.", "The remaining notes are on the crystal's structure and ground state.", "The electrons with a U may settle in several states, and this is the lowest that a search found in this cell.", "The ground state's Fermi level lies about 1.0 eV below a gap of about 0.9 eV, with 1 hole between them for every 20 atoms.", "The crystal comes out as a metal with its U, which suits insulators: a U favours moments, and an order of charges or orbitals that would open a gap can be missed."]}, "run_times": {"this_property": ["Our DFT code, r²SCAN+U single point with electric field gradients, 2 runs (20 atoms, spin-polarised): 2.5 min (378 k-points) and 3.8 min (768 k-points) on 16 vCPUs (AMD EPYC)."]}}